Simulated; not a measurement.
{"formula": "Li2CrTi2S6", "space_group": "C2/m", "property": "effective masses", "method": {"name": "r²SCAN without spin–orbit coupling or phonons, as the bare bands' conductivity masses, averaged over each edge's carriers at 300 K", "program": "The DFT code and BoltzTraP2 26.3.1", "known_error": "We have no test on magnets, whose masses depend strongly on the functional."}, "notes": ["A carrier's mass is the harmonic mean over directions.", "The distance to the next band is the least at one k-point, among the states within 0.1 eV of the edge.", "The moments are held in their order, which a real crystal may have lost at 300 K. Another order, even of nearly the same energy, can halve or double a heavy mass.", "The remaining notes are on the crystal's structure and ground state.", "r²SCAN can choose the wrong magnetic order, or give one to a crystal that really has none."], "caution": "Some of these results are doubtful; see the notes after them.", "structure": {"cell": {"a": 5.992, "b": 10.457, "c": 6.404, "beta": 107.01}, "sites": [["Li", "4g", 0, 0.1731, 0], ["Cr", "2c", 0, 0, 0.5], ["Ti", "4h", 0, 0.3455, 0.5], ["S", "4i", 0.2489, 0, 0.2626], ["S", "8j", 0.2335, 0.1663, 0.7223]], "relaxed_in": "r²SCAN", "starting_structure": "a calculated one from the Alexandria database"}, "values": {"electron_mass_mₑ": 1.6, "electron_masses_by_direction_mₑ": {"at 2° from a": 0.74, "along b": 2.6, "at 2° from the normal to the ab plane": 5.2}, "electron_density_of_states_mass_mₑ": 3.1, "effective_density_of_conduction_states_at_300_K_per_cm3": 1.4e+20, "distance_to_the_next_conduction_band_of_its_spin_eV": 0.15, "hole_mass_mₑ": 1.9, "hole_masses_by_direction_mₑ": {"along b": 0.7, "at 8° from a": 8.4, "at 8° from the normal to the ab plane": 48}, "hole_density_of_states_mass_mₑ": 7.3, "effective_density_of_valence_states_at_300_K_per_cm3": 4.9e+20, "distance_to_the_next_valence_band_of_its_spin_eV": 0.83}, "ground_state": {"method": "r²SCAN", "program": "dft", "energy_above_hull_meV_per_atom": 20, "magnetic_order": "antiferromagnetic"}, "notes_on_the_results": {"notes": ["The gap of these bands, 0.22 eV, is well under HSE06's, 1.09, but HSE06 can overstate the gaps of such compounds, so either may be the nearer.", "The real crystal may be a metal, without these band edges.", "The magnetic cell is twice as large as the crystal's primitive cell. That folds the bands, so the next band can be the same one, brought from another wavevector.", "The remaining notes are on the crystal's structure and ground state.", "Calculated moments can open a gap as narrow as this crystal's in one that is really a metal, as r²SCAN's do in TaSe₂, though a real gap may also be wider."]}, "run_times": {"this_property": ["r²SCAN single point with band energies, 6 runs (22 atoms, 256 k-points, spin-polarised): from 29 s (bands at 1 k-point) to 2.0 min (bands at 320 k-points) on 16 vCPUs (Intel Xeon), summing to 6.6 min.", "BoltzTraP2, band interpolation and Boltzmann transport (22 atoms, 6 bands, 540 irreducible k-points): 5 s on 4 vCPUs (AMD EPYC).", "Together these used 1.8 vCPU-hours."]}}